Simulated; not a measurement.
{"formula": "PaPu4O10", "space_group": "I4/m", "property": "orbital make-up of the electronic states", "method": {"name": "r²SCAN+U (U = 1 eV on Pu), with Löwdin's projections of the states", "program": "dft", "known_error": "We haven't tested it with a U on an f shell, and without a U another choice of orbitals often changes a share by 10 to 60% of itself, and typically moves a centre by 0.1 eV, or by 0.3 for an early metal's d and 0.7 for a metal's p."}, "notes": ["The DFT code projects the states on free atoms' orbitals, made orthogonal by Löwdin's method, and our own script averages over energy, so counts and shares are approximate.", "A shell's centre is the mean energy of the middle 80% of its filled states, over all its element's atoms, and its marks are the means around their 10% and 90% points. Its count includes its share of the bonds, so a formally empty shell has one too.", "What a shell has below the lowest energy that is counted, as in the 2s bands of N, O and F, is left out, so its count can be short.", "Energies are from the Fermi level, and states are counted down to −12 eV. A shell may have gaps between its marks, so its centre is a mean and needn't be a level. Weight in a distant band can pull a mark far out, and the centre too.", "The U lowers the filled states of the shell that it acts on and raises the empty ones, so these figures depend on its size.", "In reality the 5f states of Pa and Pu are much changed by spin–orbit coupling and by correlation, which are left out, so their figures are only a rough guide.", "Densities of states are of both spins, and are converged to about 5%, except beside narrow peaks and in dips. Those at the Fermi level are averaged over about 0.1 eV, so beside a steep edge they take in its tail.", "The rest of the states lies in shells that aren't named, such as most elements' outer s, or in no orbital, as between the atoms. Most metals' empty p shells aren't projected on, so their neighbours' counts and shares take in part of that weight.", "The d shells of Pa and Pu are wide enough to take in part of the neighbours' states, so their weight in the filled states and at the Fermi level can be too high.", "The remaining notes are on the crystal's structure and ground state.", "Few compounds of Pa have been made, so a missing competing phase is likelier than usual.", "r²SCAN+U can choose the wrong magnetic order, or give one to a crystal that really has none."], "caution": "The crystal's structure or ground state is in some doubt; see the notes after the results.", "structure": {"cell": {"a": 8.591, "c": 5.413}, "sites": [["Pa", "2a", 0, 0, 0], ["Pu", "8h", 0.1992, 0.4007, 0], ["O", "4d", 0, 0.5, 0.25], ["O", "16i", 0.099, 0.1946, 0.2453]], "relaxed_in": "r²SCAN+U (U = 1 eV on Pu)", "starting_structure": "a calculated one from the Alexandria database"}, "values": {"filled_shells": {"Pa 6d": {"electrons_per_atom": 1.5, "centre_eV": -5.68, "lower_mark_eV": -6.5, "upper_mark_eV": -3.9}, "Pa 5f": {"electrons_per_atom": 1.5, "centre_eV": -4.03, "lower_mark_eV": -5.5, "upper_mark_eV": -2.3}, "Pu 6d": {"electrons_per_atom": 1.3, "centre_eV": -5.28, "lower_mark_eV": -6.4, "upper_mark_eV": -3.6}, "Pu 5f": {"electrons_per_atom": 4.8, "centre_eV": -2.54, "lower_mark_eV": -4.5, "upper_mark_eV": -1.3}, "O 2p": {"electrons_per_atom": 4.7, "centre_eV": -4.43, "lower_mark_eV": -6.0, "upper_mark_eV": -2.8}}, "states_at_the_fermi_level_per_eV_per_atom": 0.46, "mean_states_per_eV_per_atom_in_ranges_from_the_fermi_level": {"−1.5 to 0 eV": 0.11, "−0.3 to 0 eV": 0.22, "0 to 0.3 eV": 0.45, "0 to 1.5 eV": 0.59}, "shares_at_the_fermi_level_percent": {"Pu 5f": 93, "O 2p": 3, "Pa 5f": 1, "Pu 6d": 1, "the rest": 1}, "states_at_the_fermi_level_per_eV_per_atom_of_its_element": {"Pa 6d": 0.013, "Pa 5f": 0.097, "Pu 6d": 0.022, "Pu 5f": 1.59, "O 2p": 0.023}}, "ground_state": {"method": "r²SCAN+U", "program": "dft", "energy_above_hull_meV_per_atom": 1, "magnetic_order": "ferromagnetic", "kind_of_order_is_decided_in_this_method": false}, "notes_on_the_results": {"notes": ["Within 1.5 eV of the Fermi level the density of states, per eV and atom and averaged over about 0.1 eV, is highest (1.44) at the upper end of that range. Unaveraged, it is under 0.002, as in a gap or a very light band, from about −1.12 to −0.22 eV.", "The remaining notes are on the crystal's structure and ground state.", "The ground state's moments on plutonium are the spins alone, without the orbital moments that spin–orbit coupling brings. The real moments on plutonium, and their order, may be quite different, or they may vanish.", "The magnetic order is undecided, since the lowest states are too close to rank with confidence.", "An order of the f orbitals strains the crystal by up to 0.3% and shifts atoms by up to 0.02 Å, which is averaged out in the structure that is given.", "The electrons with a U may settle in several states, and this is the lowest that a search found in this cell.", "The ground state's Fermi level lies about 0.2 eV above a gap of about 0.9 eV, with 1 electron between them for every 15 atoms. r²SCAN puts the filled 5f levels of protactinium too high and the empty ones too low, which can close a gap, and then makes its magnetic order unreliable. Such salts are usually insulators, so the real crystal may well have a gap."]}, "run_times": {"this_property": ["r²SCAN+U single point with density of states (15 atoms, 288 k-points, 1,694-point k-mesh for the density of states, spin-polarised): 6.8 min on 16 vCPUs (Intel Xeon)."]}}